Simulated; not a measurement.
{"formula": "Cs4RbF6", "space_group": "R-3c", "property": "band gap", "method": {"name": "HSE06, without phonons or spin–orbit coupling", "program": "dft", "known_error": "We have no test on such magnets, and in our tests on 44 magnetic insulators of 3d metals HSE06 missed the measured gap by 0.7 eV on average."}, "notes": ["HSE06's band edges were sought on its k-mesh, at points where the ground state's bands lie at or near their edges, and where its own levels pointed to a narrower gap. So a place that symmetry doesn't fix is usually taken from those bands, and is only rough.", "Coordinates of k are in the reciprocal axes of the conventional cell.", "The remaining notes are on the crystal's structure and ground state.", "r²SCAN can choose the wrong magnetic order, or give one to a crystal that really has none."], "caution": "The crystal's structure or ground state is in some doubt; see the notes after the results.", "structure": {"cell": {"a": 11.552, "c": 14.417}, "sites": [["Cs", "6a", 0, 0, 0.25], ["Cs", "18e", 0.3722, 0, 0.25], ["Rb", "6b", 0, 0, 0], ["F", "36f", 0.0221, 0.1928, 0.3846]], "relaxed_in": "r²SCAN", "starting_structure": "a calculated one from the Alexandria database"}, "values": {"band_gap_eV": 0.33, "gap_type": "direct", "valence_top_at": "near k = (0, 0, 1)", "conduction_bottom_at": "near k = (0, 0, 1)", "least_direct_gap_eV": 0.33, "sizes_of_the_largest_moments_within_atomic_spheres_μB": {"F": 0.16}}, "ground_state": {"method": "r²SCAN", "program": "dft", "energy_above_hull_meV_per_atom": 54, "band_gap_eV": 0.06, "magnetic_order": "ferromagnetic", "kind_of_order_is_decided_in_this_method": false}, "notes_on_the_results": {"notes": ["Both edges belong to the minority spin.", "The valence bands are as high at the zone-boundary point k = (0, 0.5, 1), to within 0.01 eV.", "The remaining notes are on the crystal's structure and ground state.", "The magnetic order is undecided, since the lowest states are too close to rank with confidence."]}, "run_times": {"this_property": ["HSE06 single point with band energies, 2 runs (22 atoms, 3×3×3 k-mesh, bands at 6 k-points, spin-polarised): 1.9 to 2.3 min each on 16 vCPUs (Intel Xeon)."]}}